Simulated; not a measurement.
{"formula": "Cu2ZnTe3", "space_group": "Cc", "property": "plasma frequency and Fermi velocity", "method": {"name": "r²SCAN+rVV10", "program": "The DFT code and BoltzTraP2 26.3.1", "known_error": "In our tests on 28 metals, its plasma frequencies missed the measured ones by 13% in the median and were mostly too high, most of all in the magnets Fe and FeSn, at 1.7 and 2.6 times the measured."}, "notes": ["BoltzTraP2 interpolated the bands from 4057 irreducible k-points. The sums over the Fermi surface are at 300 K, without spin–orbit coupling. The plasma frequency is Drude's, unscreened. All electrons are taken to have one mean free path λ, which isn't calculated. Correlations that make electrons heavier are left out."], "values": {"plasma_frequency_eV": 3.83, "rms_fermi_velocity_1e5_m_per_s": 4.71, "resistivity_times_mean_free_path_1e-16_ohm_m2": 17.4, "lowest_plasma_frequency_eV": 3.73, "highest_plasma_frequency_eV": 3.91, "resistivity_times_mean_free_path_along_best_axis_1e-16_ohm_m2": 16.7, "resistivity_times_mean_free_path_along_worst_axis_1e-16_ohm_m2": 18.0}, "structure": {"cell": {"a": 7.248, "b": 12.438, "c": 7.241, "beta": 109.67}, "sites": [["Cu", "4a", 0, 0.0825, 0], ["Cu", "4a", 0.0031, 0.2482, 0.5005], ["Zn", "4a", 0.0024, 0.4147, 0.0027], ["Te", "4a", 0.3706, 0.088, 0.1203], ["Te", "4a", 0.3724, 0.2561, 0.631], ["Te", "4a", 0.3853, 0.4172, 0.1309]], "relaxed_in": "r²SCAN+rVV10", "starting_structure": "a calculated one from the Alexandria database"}, "ground_state": {"method": "r²SCAN+rVV10", "program": "dft", "energy_above_hull_meV_per_atom": 49, "magnetic_order": "none"}, "notes_on_the_results": {"notes": ["The plasma frequency is 3.91 eV along b, 3.85 at 9° from the normal to the bc plane and 3.73 at 9° from c, with a root mean square of 3.83. On their own k-mesh, these sums have 0.65 states per eV and atom at the Fermi level.", "The resistivity times λ is 16.7 × 10⁻¹⁶ Ω m² along b, 17.5 at 14° from [10−1] and 18.0 at 14° from [101], with a harmonic mean of 17.4."]}, "run_times": {"this_property": ["r²SCAN+rVV10 single point with band energies, 13 runs (12 atoms, 160 k-points): from 34 s (bands at 84 k-points) to 2.5 min (bands at 1,014 k-points) on 16 vCPUs (Intel Xeon), summing to 23 min.", "BoltzTraP2, band interpolation and Boltzmann transport, 4 runs (12 atoms, 6 bands): from 4 s (205 irreducible k-points) to 10 s (1,550 irreducible k-points) on 4 vCPUs (AMD EPYC), summing to 24 s.", "BoltzTraP2, band interpolation and Boltzmann transport (12 atoms, 6 bands, 4,057 irreducible k-points): 36 s on 32 vCPUs (Intel Xeon).", "Together these used 6.4 vCPU-hours."]}}